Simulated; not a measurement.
{"material": "Os(0001) on PtSi(111) (MnP structure)", "family": "metal films on ceramics with which they would react", "design": {"metal": "Os(0001)", "substrate": "PtSi(111)"}, "interface": "Os(0001) on PtSi(111) (MnP structure)", "metal_structure": "hcp", "model": "A clean film on a clean face, at 0 K. It is strained to a common cell with at least six of its atoms to a layer, and never to a smaller one or a multiple of that, even where the two lattices match, so it usually meets the face at many different sites. The work of adhesion is the work to part them, or twice the metal's surface energy if that is less. The contact angle follows from it by the Young–Dupré equation.", "method": "r²SCAN+rVV10 with PAW at 450 eV, in the DFT code. The learned potential PET-MAD searched for the face's reconstruction and the film's placing, and DFT relaxed the lowest that it found, with the ceramic's lower half held and the film's outer layers rigid. There is no dipole correction. Each material's crystal and surface energy, and an insulator's band edges, were calculated once beforehand, and aren't among this design's timed runs.", "check_against_measurements": {"summary": "This method failed its check. On 45 pairs that would react, changes in the work of adhesion were 1.3 J/m² from those of liquid drops, mostly read at second hand, where 0.45 was allowed and predicting none gives 0.94. Under half of the large changes had the right sign. The drops' works were divided by 0.78, for temperature. A real drop lies on the products of its reaction, while this film lies on the unreacted crystal. The angle was not scored, and the height and any barrier are unchecked.", "properties": {}}, "known_limit": "The work to part is the strained film's, while the metal's surface energy is the unstrained one. The contact angle, the cap on the work of adhesion and any interface energy therefore mix the two, and may be biased where the strain changes the film's area by over 5%, as it does in this cell. The size of that bias wasn't calculated.", "work_of_adhesion_J_per_m2": 3.45, "work_to_part_J_per_m2": 3.45, "work_to_part_before_sides_relax_J_per_m2": 3.75, "work_to_part_by_PET_MAD_J_per_m2": 2.54, "given_back_as_sides_relax_J_per_m2": {"film": 0.07, "ceramic": 0.24}, "contact_angle_degrees": 93, "metal_surface_energy_J_per_m2": 3.64, "ceramic_surface_energy_mean_of_both_faces_J_per_m2": 1.62, "first_layer_above_highest_ceramic_atom_angstrom": 2.12, "first_layer_to_nearest_ceramic_atom": {"Os–Pt": {"least_angstrom": 2.56, "mean_angstrom": 2.95, "film_atoms": 15, "film_atoms_near_the_least": 9, "near_means_within_angstrom": 0.35}, "Os–Si": {"least_angstrom": 2.43, "mean_angstrom": 2.72, "film_atoms": 15, "film_atoms_near_the_least": 11, "near_means_within_angstrom": 0.35}}, "in_the_top_angstrom_of_a_cell_of_the_bare_face": "3 Pt and 3 Si", "area_angstrom2": 88.7, "film_principal_strains": [-0.015, -0.0699], "angle_as_laid_between_film_shortest_in_plane_bond_and_face_shortest_repeat_degrees": 30.4, "k_mesh": [4, 2, 1], "crystals": ["PtSi is indexed in Pnma, with a = 5.602 Å, b = 3.598 Å, c = 5.934 Å, as DFT relaxed it. It started from the Crystallography Open Database's entry 2106969, which PET-MAD relaxed first."], "structure_relaxed_by_PET_MAD": {"cell_angstrom": [[-1.945, 6.662, 0.0], [-11.372, -6.662, 0.0], [0.0, 0.0, 29.071]], "elements": ["Pt", "Pt", "Si", "Si", "Pt", "Pt", "Si", "Si", "Si", "Si", "Pt", "Pt", "Si", "Si", "Pt", "Pt", "Pt", "Pt", "Si", "Si", "Pt", "Pt", "Si", "Si", "Si", "Si", "Pt", "Pt", "Si", "Si", "Pt", "Pt", "Pt", "Pt", "Si", "Si", "Pt", "Pt", "Si", "Si", "Si", "Si", "Pt", "Pt", "Si", "Si", "Pt", "Pt", "Pt", "Pt", "Si", "Si", "Pt", "Pt", "Si", "Si", "Si", "Si", "Pt", "Pt", "Si", "Si", "Pt", "Pt", "Os", "Os", "Os", "Os", "Os", "Os", "Os", "Os", "Os", "Os", "Os", "Os", "Os", "Os", "Os", "Os", "Os", "Os", "Os", "Os", "Os", "Os", "Os", "Os", "Os", "Os", "Os", "Os", "Os", "Os", "Os", "Os", "Os", "Os", "Os", "Os", "Os", "Os", "Os", "Os", "Os", "Os", "Os", "Os", "Os", "Os", "Os", "Os", "Os", "Os", "Os", "Os", "Os", "Os", "Os", "Os", "Os", "Os", "Os", "Os"], "positions_angstrom": [[-5.005, -0.172, 5.5], [-11.663, -0.172, 5.5], [-2.602, 5.944, 5.728], [-7.315, -0.718, 5.728], [-2.453, 0.935, 6.179], [-9.111, 0.935, 6.179], [-0.798, 2.681, 6.113], [-7.456, 2.681, 6.113], [-5.06, 2.088, 5.836], [-9.774, -4.574, 5.836], [-3.42, 3.707, 6.345], [-8.134, -2.954, 6.345], [-3.253, -1.38, 6.524], [-9.911, -1.38, 6.524], [-5.748, -1.968, 7.447], [-12.407, -1.968, 7.447], [-6.71, 0.835, 7.76], [-11.423, -5.827, 7.76], [-2.531, 0.504, 8.471], [-9.189, 0.504, 8.471], [-4.355, 2.1, 8.751], [-9.069, -4.562, 8.751], [-2.872, 3.994, 8.802], [-7.586, -2.668, 8.802], [-6.855, 2.941, 8.902], [-11.569, -3.721, 8.902], [-3.403, -1.806, 9.015], [-10.061, -1.806, 9.015], [-5.196, -0.194, 9.291], [-11.854, -0.194, 9.291], [-1.074, -0.575, 10.049], [-7.732, -0.575, 10.049], [-2.035, 2.165, 10.437], [-8.659, 2.157, 10.393], [-4.457, 1.766, 11.204], [-9.194, -4.901, 11.182], [-6.268, 3.368, 11.355], [-11.01, -3.286, 11.373], [-2.85, -1.304, 11.568], [-9.535, -1.314, 11.538], [-2.135, 4.26, 11.691], [-6.862, -2.387, 11.558], [-5.33, -0.545, 11.652], [-12.008, -0.546, 11.679], [-0.558, 1.048, 11.99], [-7.22, 1.039, 12.045], [-3.083, 0.718, 12.871], [-9.668, 0.734, 12.764], [-3.984, 3.702, 13.062], [-8.662, -3.011, 12.982], [-6.517, 3.057, 13.74], [-11.158, -3.695, 13.785], [-1.541, 4.476, 14.332], [-6.229, -1.991, 14.06], [-4.586, -0.455, 14.719], [-11.232, -0.547, 14.802], [-2.115, -1.175, 14.836], [-8.916, -1.178, 14.584], [-0.564, 0.626, 14.332], [-7.358, 0.706, 14.445], [-2.364, 2.197, 14.873], [-8.992, 2.515, 14.836], [-4.832, 1.881, 14.818], [-9.355, -4.835, 14.818], [-14.79, -2.244, 17.034], [-16.945, -0.934, 16.914], [-12.54, -0.894, 16.997], [-14.679, 0.448, 17.008], [-16.835, 1.768, 17.079], [-10.263, 0.45, 17.005], [-12.451, 1.773, 17.104], [-14.561, 3.136, 16.984], [-7.962, 1.761, 17.009], [-10.159, 3.096, 17.023], [-12.284, 4.448, 16.995], [-5.694, 3.089, 17.064], [-7.862, 4.422, 16.951], [-10.012, 5.785, 16.89], [-7.731, 7.12, 16.978], [-13.286, -2.201, 19.198], [-15.458, -0.876, 19.164], [-11.018, -0.868, 19.134], [-13.191, 0.449, 19.197], [-15.327, 1.805, 19.193], [-8.734, 0.455, 19.154], [-10.902, 1.795, 19.184], [-13.066, 3.148, 19.193], [-6.463, 1.787, 19.179], [-8.628, 3.135, 19.152], [-10.79, 4.477, 19.153], [-15.566, -3.531, 19.197], [-6.367, 4.469, 19.172], [-8.521, 5.786, 19.158], [-17.618, 0.439, 19.162], [-14.776, -2.21, 21.416], [-16.941, -0.878, 21.416], [-12.502, -0.878, 21.416], [-14.666, 0.454, 21.416], [-16.831, 1.787, 21.416], [-10.227, 0.454, 21.416], [-12.392, 1.787, 21.416], [-14.556, 3.119, 21.416], [-7.953, 1.787, 21.416], [-10.117, 3.119, 21.416], [-12.282, 4.452, 21.416], [-5.679, 3.119, 21.416], [-7.843, 4.452, 21.416], [-10.008, 5.784, 21.416], [-7.733, 7.116, 21.416], [-13.296, -2.21, 23.571], [-15.461, -0.878, 23.571], [-11.022, -0.878, 23.571], [-13.186, 0.454, 23.571], [-15.351, 1.787, 23.571], [-8.748, 0.454, 23.571], [-10.912, 1.787, 23.571], [-13.077, 3.119, 23.571], [-6.473, 1.787, 23.571], [-8.638, 3.119, 23.571], [-10.802, 4.452, 23.571], [-15.571, -3.543, 23.571], [-6.363, 4.452, 23.571], [-8.528, 5.784, 23.571], [-17.625, 0.454, 23.571]]}, "structure_relaxed_by_DFT": {"cell_angstrom": [[-1.945, 6.662, 0.0], [-11.372, -6.662, 0.0], [0.0, 0.0, 29.071]], "elements": ["Pt", "Pt", "Si", "Si", "Pt", "Pt", "Si", "Si", "Si", "Si", "Pt", "Pt", "Si", "Si", "Pt", "Pt", "Pt", "Pt", "Si", "Si", "Pt", "Pt", "Si", "Si", "Si", "Si", "Pt", "Pt", "Si", "Si", "Pt", "Pt", "Pt", "Pt", "Si", "Si", "Pt", "Pt", "Si", "Si", "Si", "Si", "Pt", "Pt", "Si", "Si", "Pt", "Pt", "Pt", "Pt", "Si", "Si", "Pt", "Pt", "Si", "Si", "Si", "Si", "Pt", "Pt", "Si", "Si", "Pt", "Pt", "Os", "Os", "Os", "Os", "Os", "Os", "Os", "Os", "Os", "Os", "Os", "Os", "Os", "Os", "Os", "Os", "Os", "Os", "Os", "Os", "Os", "Os", "Os", "Os", "Os", "Os", "Os", "Os", "Os", "Os", "Os", "Os", "Os", "Os", "Os", "Os", "Os", "Os", "Os", "Os", "Os", "Os", "Os", "Os", "Os", "Os", "Os", "Os", "Os", "Os", "Os", "Os", "Os", "Os", "Os", "Os", "Os", "Os", "Os", "Os"], "positions_angstrom": [[-5.005, -0.172, 5.5], [-11.663, -0.172, 5.5], [-2.602, 5.944, 5.728], [-7.315, -0.718, 5.728], [-2.453, 0.935, 6.179], [-9.111, 0.935, 6.179], [-0.798, 2.681, 6.113], [-7.456, 2.681, 6.113], [-5.06, 2.088, 5.836], [-9.774, -4.574, 5.836], [-3.42, 3.707, 6.345], [-8.134, -2.954, 6.345], [-3.253, -1.38, 6.524], [-9.911, -1.38, 6.524], [-5.748, -1.968, 7.447], [-12.407, -1.968, 7.447], [-6.71, 0.835, 7.76], [-11.423, -5.827, 7.76], [-2.531, 0.504, 8.471], [-9.189, 0.504, 8.471], [-4.355, 2.1, 8.751], [-9.069, -4.562, 8.751], [-2.872, 3.994, 8.802], [-7.586, -2.668, 8.802], [-6.855, 2.941, 8.902], [-11.569, -3.721, 8.902], [-3.403, -1.806, 9.015], [-10.061, -1.806, 9.015], [-5.196, -0.194, 9.291], [-11.854, -0.194, 9.291], [-1.074, -0.575, 10.049], [-7.732, -0.575, 10.049], [-2.028, 2.189, 10.431], [-8.649, 2.165, 10.392], [-4.462, 1.792, 11.183], [-9.186, -4.909, 11.165], [-6.278, 3.381, 11.354], [-10.997, -3.296, 11.348], [-2.863, -1.296, 11.561], [-9.525, -1.332, 11.521], [-2.152, 4.26, 11.709], [-6.858, -2.377, 11.555], [-5.347, -0.514, 11.629], [-12.007, -0.563, 11.656], [-0.556, 1.035, 11.952], [-7.23, 1.042, 12.033], [-3.118, 0.727, 12.848], [-9.691, 0.689, 12.753], [-4.021, 3.685, 13.046], [-8.66, -3.071, 12.92], [-6.527, 3.081, 13.749], [-11.172, -3.716, 13.74], [-1.545, 4.486, 14.225], [-6.279, -1.974, 14.017], [-4.629, -0.499, 14.721], [-11.215, -0.609, 14.805], [-2.128, -1.191, 14.808], [-8.922, -1.27, 14.566], [-0.613, 0.649, 14.277], [-7.409, 0.677, 14.418], [-2.411, 2.23, 14.821], [-9.038, 2.501, 14.764], [-4.879, 1.834, 14.769], [-9.39, -4.884, 14.758], [-14.806, -2.191, 16.968], [-16.961, -0.882, 16.909], [-12.563, -0.87, 16.92], [-14.694, 0.476, 16.95], [-16.847, 1.817, 17.033], [-10.279, 0.485, 16.965], [-12.47, 1.807, 17.048], [-14.58, 3.176, 16.897], [-7.976, 1.797, 16.947], [-10.168, 3.117, 16.942], [-12.291, 4.486, 16.909], [-5.702, 3.122, 16.995], [-7.869, 4.457, 16.89], [-10.018, 5.828, 16.858], [-7.747, 7.157, 16.937], [-13.307, -2.178, 19.142], [-15.474, -0.852, 19.126], [-11.037, -0.847, 19.086], [-13.209, 0.475, 19.14], [-15.352, 1.82, 19.133], [-8.754, 0.481, 19.1], [-10.92, 1.821, 19.131], [-13.088, 3.172, 19.124], [-6.486, 1.819, 19.12], [-8.654, 3.164, 19.087], [-10.815, 4.494, 19.09], [-15.583, -3.499, 19.143], [-6.386, 4.485, 19.118], [-8.543, 5.803, 19.12], [-17.639, 0.473, 19.115], [-14.799, -2.187, 21.316], [-16.963, -0.855, 21.316], [-12.524, -0.855, 21.316], [-14.689, 0.478, 21.316], [-16.853, 1.81, 21.316], [-10.25, 0.478, 21.316], [-12.414, 1.81, 21.316], [-14.579, 3.142, 21.316], [-7.975, 1.81, 21.316], [-10.14, 3.142, 21.316], [-12.304, 4.475, 21.316], [-5.701, 3.142, 21.316], [-7.866, 4.475, 21.316], [-10.03, 5.807, 21.316], [-7.756, 7.14, 21.316], [-13.319, -2.187, 23.472], [-15.483, -0.855, 23.472], [-11.044, -0.855, 23.472], [-13.209, 0.478, 23.472], [-15.374, 1.81, 23.472], [-8.77, 0.478, 23.472], [-10.935, 1.81, 23.472], [-13.099, 3.142, 23.472], [-6.496, 1.81, 23.472], [-8.66, 3.142, 23.472], [-10.825, 4.475, 23.472], [-15.593, -3.52, 23.472], [-6.386, 4.475, 23.472], [-8.55, 5.807, 23.472], [-17.648, 0.478, 23.472]]}, "notes_on_the_results": {"warnings": ["The ceramic itself would cleave for less than the work of adhesion, at 3.25 J/m².", "By PET-MAD's energies of known phases, these two would react, by 0.04 eV an atom. This is their contact before any new phase has grown."]}, "run_times": ["search of a film's placings with PET-MAD (124 atoms): 179 s on 16 vCPUs (AMD EPYC).", "r²SCAN+rVV10 relaxation of a slab, 5 runs (60 to 124 atoms): 68 to 1,536 s each on 16 vCPUs (AMD EPYC, Intel Xeon)."]}